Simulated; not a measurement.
{"title": "H* + H* → H₂(g), at two bonded surface atoms (Ga–H and As–H) on GaAs(110), strained by +1.5% in its plane", "sort": "recombinative desorption", "process": "epitaxy on GaAs from the vapour, or its doping, pretreatment or contamination", "equation": "H* + H* → H₂(g)", "surface": "GaAs(110), strained by +1.5% in its plane: unreconstructed, and the face of cleavage rather than the usual one of growth. It is clean but for the reacting site. The site is two bonded surface atoms (Ga and As), which each bear H. In the equation, * marks a group on the surface.", "series": [{"series": "recombinative desorption, as the strain changes (reaction: H* + H* → H₂(g); crystal: GaAs; face: (110); cover of the other sites: none; at two bonded surface atoms (Ga–H and As–H))", "what_changes": "the strain", "here": "strained by +1.5% in its plane"}, {"series": "recombinative desorption, as the reaction changes (crystal: GaAs; face: (110); cover of the other sites: none; site: two bonded surface atoms; strain: strained by +1.5% in its plane)", "what_changes": "the reaction", "here": "H* + H* → H₂(g), at two bonded surface atoms (Ga–H and As–H)"}], "method": {"slab": "The slab has 5 atomic layers, and was built, before its strain, at the bulk's r²SCAN+rVV10 lattice constants. Its lowest layer is held, as is the underside's ending of H. The top's reconstruction and cover were chosen, and weren't tested against others. For this record DFT relaxed all but the 24 held atoms of the slab's 74 (Ga₃₀As₃₀H₁₄), in a periodic cell of 12.16 by 11.46 Å at 90° (1.39 nm²) that is 25 Å high.", "dft": "Plane-wave PAW DFT in our DFT code, with a cutoff of 510 eV (around which the plane waves fade out), a 2×2 mesh of k-points shifted from Γ by 0.5 and 0.5 of a step, Gaussian smearing of 0.02 eV and a dipole correction. Each gas is one molecule in a box, at the same cutoff. Structures were converged on r²SCAN+rVV10's own forces, to 0.03 eV/Å unless a doubt says otherwise, by our optimiser, in which a learned potential only chooses the next point. Each energy is then a single point with a search for lower electronic states, magnetic ones included. The values in HSE06-D3(BJ), rev-vdW-DF2, RPBE and ωB97M-V are such single points on r²SCAN+rVV10's structures, and not those methods' own minima or saddles. RPBE has no dispersion term, so can put a state that dispersion binds, as it does a large adsorbed molecule, far too high.", "search": "Paths were searched with the potential PET-MAD (PET-MAD-S 1.6, learned from r²SCAN without spin), with D3(BJ) added. From 1 choice of reacting atoms it relaxed 95 poses with the bonds half made, tried to climb from 1 of them to saddles, and drove the bonds from 10 other starts, and found 11 paths, repeats included. One of the lowest paths was then tried in DFT. Each saddle has a negative curvature in DFT, and was followed down on both sides. A lower path, or another reaction altogether, may exist.", "zero_point_terms": "They are harmonic, from the vibrations of 8 atoms at and around the reacting bonds, with all the others held. Each is for r²SCAN+rVV10's own states, and needn't suit a method whose value is between others.", "warnings": "The optimiser's points go through the program's interface for dynamics, which can warn of a trajectory's energy whenever the search jumps to an unrelated structure. A real change of electronic state at a given structure shows against its single point, and is then listed as a doubt."}, "known_errors": ["This sort of step missed our check against measurements. Against 6 measured barriers to the desorption of H₂ from Si, Ge and diamond, and of HCl and HBr from Ge, with zero-point terms added and the lowest of our mechanisms for each, r²SCAN+rVV10 was off by 0.33 eV on average (15% of their mean size), and too high in 4. On the same structures the error was 0.34 eV (15%) in HSE06-D3(BJ), 0.43 eV (19%) in rev-vdW-DF2, 0.49 eV (21%) in RPBE. Of 8 differences over 0.3 eV between those cases, r²SCAN+rVV10 had the right sign in 8, and was off by 0.63 eV (39%) on average. Most of the references rest on desorption peaks with an assumed prefactor, and are uncertain by about 15%. The largest misses, on diamond, are each for one mechanism. ", "In 94 random steps of this kind, a second search with two to four times the tries found a path more than 0.1 eV lower, or one with no barrier, in 6, where barriers averaged 1.0 eV. Six slower ones hadn't ended, and neither search can find a mechanism that wasn't among its routes.", "On our structures, mostly of non-metals, VASP's single points repeated 133 of r²SCAN+rVV10's barriers to 0.008 eV on average (1% of their mean size), and 159 reaction energies to 0.012 eV (1%). A finer k-mesh moved such values by under 0.01 eV on average (under 1%), and by 0.17 eV at most.", "Energies are electronic ones, extrapolated to no smearing, with no zero-point, thermal or entropy terms and no spin–orbit coupling. They hold for this slab and coverage, and the slab's size wasn't varied for this case."], "doubts": ["Some of these results are doubtful; see the notes after them."], "reacting_bonds": {"site_and_mechanism": "the two groups join and leave", "bonds_to_form": ["H73–H74"], "bonds_to_break": ["Ga5–H73", "As2–H74"]}, "outcome": "One saddle was found on the path.", "values": [{"quantity": "barrier", "definition": "The energy of the saddle less that of the surface before the step. The path itself starts 0.51 eV above the latter, and no barrier between those two was calculated.", "eV": {"r²SCAN+rVV10": 1.39, "HSE06-D3(BJ)": 1.46, "rev-vdW-DF2": 1.3, "RPBE": 1.3, "ωB97M-V": 1.66}, "agreement": "The slab's 4 methods with dispersion span 0.36 eV, or 26% of r²SCAN+rVV10's value.", "zero_point_term_to_add_eV": {"r²SCAN+rVV10": -0.08}}, {"quantity": "reverse barrier", "definition": "The energy of the saddle less that of the path's end.", "eV": {"r²SCAN+rVV10": 1.28, "HSE06-D3(BJ)": 1.34, "rev-vdW-DF2": 1.33, "RPBE": 1.37, "ωB97M-V": 1.52}, "agreement": "The slab's 4 methods with dispersion span 0.24 eV, or 19% of r²SCAN+rVV10's value.", "zero_point_term_to_add_eV": {"r²SCAN+rVV10": -0.02}}, {"quantity": "reaction energy", "definition": "The energy of the products apart less that of the surface before the step. It's negative where the step releases energy. The surface after is the lowest of 2 relaxed forms.", "eV": {"r²SCAN+rVV10": 0.19, "HSE06-D3(BJ)": 0.24, "rev-vdW-DF2": 0.02, "RPBE": -0.15, "ωB97M-V": 0.25}, "agreement": "The slab's 4 methods with dispersion agree on the sign, and span 0.23 eV, or 121% of r²SCAN+rVV10's value. RPBE, without dispersion, has the opposite sign to r²SCAN+rVV10.", "zero_point_term_to_add_eV": {"r²SCAN+rVV10": -0.12}}, {"quantity": "reaction energy before anything leaves", "definition": "The energy of the path's end less that of the surface before the step.", "eV": {"r²SCAN+rVV10": 0.11, "HSE06-D3(BJ)": 0.13, "rev-vdW-DF2": -0.03, "RPBE": -0.08, "ωB97M-V": 0.14}, "agreement": "The slab's 4 methods with dispersion lie on both sides of zero, and span 0.17 eV, or 155% of r²SCAN+rVV10's value. RPBE, without dispersion, has the opposite sign to r²SCAN+rVV10.", "zero_point_term_to_add_eV": {"r²SCAN+rVV10": -0.06}}, {"quantity": "desorption energy of what leaves", "definition": "The energy of the products apart less that of the path's end. It includes the surface's relaxation afterwards, and no barrier to it was searched for.", "eV": {"r²SCAN+rVV10": 0.08, "HSE06-D3(BJ)": 0.11, "rev-vdW-DF2": 0.05, "RPBE": -0.07, "ωB97M-V": 0.11}, "agreement": "The slab's 4 methods with dispersion agree on the sign, and span 0.06 eV. RPBE, without dispersion, has the opposite sign to r²SCAN+rVV10.", "zero_point_term_to_add_eV": {"r²SCAN+rVV10": -0.06}}], "rate_constants": {"about": "log₁₀ of rates in s⁻¹ over one saddle at one site, by harmonic transition-state theory. Each takes its method's energies, and r²SCAN+rVV10's quantum vibrations of the atoms that the zero-point terms cover, with those under 50 cm⁻¹ raised to that. The spread is that of the methods with dispersion. It isn't the whole error, since tunnelling, other paths, anharmonic motion and the other atoms' entropy are left out. None is given where a barrier is too low for the theory, or from a molecule that the method binds by under 3kT. They haven't been checked against measurements, and aren't rates of growth or etching.", "tables": [{"of": "From the surface before the step over the saddle.", "rates": [{"celsius": 400, "log10_per_second": {"r²SCAN+rVV10": 3.2, "HSE06-D3(BJ)": 2.7, "rev-vdW-DF2": 3.9, "RPBE": 3.9, "ωB97M-V": 1.2}, "spread_in_decades": 2.7}, {"celsius": 550, "log10_per_second": {"r²SCAN+rVV10": 5.0, "HSE06-D3(BJ)": 4.6, "rev-vdW-DF2": 5.6, "RPBE": 5.6, "ωB97M-V": 3.4}, "spread_in_decades": 2.2}, {"celsius": 700, "log10_per_second": {"r²SCAN+rVV10": 6.3, "HSE06-D3(BJ)": 5.9, "rev-vdW-DF2": 6.8, "RPBE": 6.8, "ωB97M-V": 4.9}, "spread_in_decades": 1.9}]}]}, "states": {"about": "All of these are r²SCAN+rVV10's, unless a key names another method. An atom's number is its place in the cell, and a bonded neighbour is any atom within about 1.3 times the sum of the covalent radii, which at a saddle can be a mere contact. Energies count from the surface before the step, with any arriving gas far away. An imaginary wavenumber is from DFT's curvature along a direction that the optimiser's model gave, so its size is a lower limit. Stiff vibrations are the harmonic ones above 1300 cm⁻¹, of the atoms around the reacting bonds alone. A slab's gap and edges are those of the whole thin slab at its k-points, surface states and underside included, so they aren't the material's own. Those points omit Γ, so they can overstate even the slab's gap, and serve only to compare states. Where a molecule has no bound empty level, its LUMO is a state of its box. The dipole is the whole cell's, and is positive where its positive end is on top.", "in_order": [{"state": "the surface before the step", "is": "a minimum", "energy_eV": 0.0, "lengths_Å": {"H73–H74": 3.82, "Ga5–H73": 1.55, "As2–H74": 1.51}, "stiff_vibrations_per_cm": [1941, 2187], "bonded_neighbours_Å": {"As2": "H74 1.51, Ga4 2.45, Ga14 2.47, Ga5 2.57", "Ga5": "H73 1.55, As3 2.46, As17 2.46, As2 2.57", "H73": "Ga5 1.55", "H74": "As2 1.51"}, "bader_charges_e": {"As2": -0.3, "Ga5": 0.86, "H73": -0.35, "H74": -0.21}, "gap_eV": {"r²SCAN+rVV10": 1.82, "HSE06-D3(BJ)": 2.21}, "band_edges_from_the_vacuum_eV": {"r²SCAN+rVV10": {"highest_filled": -5.49, "lowest_empty": -3.68}, "HSE06-D3(BJ)": {"highest_filled": -5.68, "lowest_empty": -3.47}}, "dipole_e_Å": -0.11}, {"state": "the path's start", "is": "a minimum", "energy_eV": 0.51, "lengths_Å": {"H73–H74": 2.76, "Ga5–H73": 1.55, "As2–H74": 1.56}, "other_bonds_since_the_reactants": "As2–Ga5 parted"}, {"state": "the saddle", "is": "a saddle", "energy_eV": 1.39, "lengths_Å": {"H73–H74": 1.15, "Ga5–H73": 1.67, "As2–H74": 1.82}, "angles_deg": {"Ga5–H73–H74": 75, "As2–H74–H73": 168}, "imaginary_wavenumber_per_cm": 1089, "stiff_vibrations_per_cm": [1333, 1616], "bonded_neighbours_Å": {"As2": "H74 1.82, Ga4 2.43, Ga14 2.47, Ga5 2.87", "Ga5": "H73 1.67, H74 1.77, As17 2.40, As3 2.40, As2 2.87", "H73": "Ga5 1.67", "H74": "Ga5 1.77, As2 1.82"}, "bader_charges_e": {"As2": -0.56, "Ga5": 0.79, "H73": -0.29, "H74": 0.0}, "gap_eV": {"r²SCAN+rVV10": 1.84, "HSE06-D3(BJ)": 2.22}, "dipole_e_Å": -0.13}, {"state": "the path's end", "is": "a minimum", "energy_eV": 0.11, "lengths_Å": {"H73–H74": 0.75, "Ga5–H73": 2.7, "As2–H74": 3.44}, "stiff_vibrations_per_cm": [4316], "bonded_neighbours_Å": {"As2": "Ga4 2.43, Ga5 2.44, Ga14 2.47", "Ga5": "As17 2.42, As3 2.44, As2 2.44", "H73": "H74 0.75", "H74": "H73 0.75"}, "bader_charges_e": {"As2": -0.63, "Ga5": 0.7, "H73": 0.0, "H74": -0.01}, "gap_eV": {"r²SCAN+rVV10": 1.77, "HSE06-D3(BJ)": 2.15}, "dipole_e_Å": -0.08}, {"state": "the surface after the step", "is": "a minimum", "bonded_neighbours_Å": {"As2": "Ga5 2.43, Ga4 2.44, Ga14 2.47", "Ga5": "As17 2.42, As2 2.43, As3 2.44"}, "bader_charges_e": {"As2": -0.63, "Ga5": 0.67}, "gap_eV": {"r²SCAN+rVV10": 1.75, "HSE06-D3(BJ)": 2.13}, "band_edges_from_the_vacuum_eV": {"r²SCAN+rVV10": {"highest_filled": -5.52, "lowest_empty": -3.76}, "HSE06-D3(BJ)": {"highest_filled": -5.69, "lowest_empty": -3.56}}, "dipole_e_Å": -0.13}, {"state": "the leaving gas", "is": "a molecule of H₂", "lengths_Å": {"H73–H74": 0.74}, "stiff_vibrations_per_cm": [4435], "bonded_neighbours_Å": {"H73": "H74 0.74", "H74": "H73 0.74"}, "bader_charges_e": {"H73": 0.0, "H74": 0.0}, "homo_lumo_gap_eV": {"r²SCAN+rVV10": 10.91, "HSE06-D3(BJ)": 11.49}}]}, "structures": {"about": "Positions in Å of the reacting groups and the atoms that hold them, with the vacuum along +z. The slab is periodic in its plane, so two bonded atoms may be printed a cell apart. The minima and saddles are r²SCAN+rVV10's.", "the path's start": "As2 3.95 1.24 15.32; As3 8.13 1.20 15.42; Ga4 1.89 2.37 14.72; Ga5 6.52 2.99 15.23; Ga14 4.01 -0.09 13.24; As17 6.13 4.25 13.18; H73 6.05 3.72 16.52; H74 4.72 2.34 14.53", "the saddle": "As2 3.97 1.15 15.44; As3 8.14 1.15 15.42; Ga4 1.97 2.35 14.76; Ga5 6.34 2.67 14.92; Ga14 4.08 -0.02 13.26; As17 6.07 4.25 13.14; H73 5.72 3.37 16.31; H74 4.93 2.60 15.98", "the path's end": "As2 4.05 1.20 15.39; As3 8.11 1.20 15.39; Ga4 2.03 2.38 14.74; Ga5 6.08 2.40 14.76; Ga14 4.05 -0.06 13.27; As17 6.08 4.25 13.20; H73 6.35 4.13 16.81; H74 5.74 3.74 17.00"}, "notes_on_the_results": {"doubts": ["The path's start lies 0.51 eV above the surface before the step. No path up to it was converged, so a higher saddle may lie there."]}, "run_times": ["relaxations with the learned potential PET-MAD and D3(BJ) (74 atoms): 20 s on 8 vCPUs (AMD EPYC).", "search for the step's paths with the learned potential PET-MAD and D3(BJ) (74 atoms): 407 s on 16 vCPUs (AMD EPYC).", "r²SCAN+rVV10 relaxation in our DFT code, with the learned potential PET-MAD choosing the steps, 3 runs (72 to 74 atoms): 116 to 160 s each on 16 vCPUs (Intel Xeon).", "r²SCAN+rVV10 single point in our DFT code, with a search for lower electronic states, 7 runs (72 to 74 atoms): 154 to 359 s each on 16 vCPUs (AMD EPYC, AMD EPYC 9755, Intel Xeon).", "r²SCAN+rVV10 search for saddles and their ends in our DFT code, with the learned potential PET-MAD choosing the steps (74 atoms): 1,573 s on 16 vCPUs (Intel Xeon).", "r²SCAN+rVV10 relaxation of a molecule in our DFT code, with the learned potential PET-MAD choosing the steps (2 atoms): 21 s on 8 vCPUs (AMD EPYC).", "r²SCAN+rVV10 single point of a molecule in our DFT code, with a search for lower electronic states (2 atoms): 23 s on 8 vCPUs (AMD EPYC).", "rev-vdW-DF2 single point of a molecule in our DFT code, with a search for lower electronic states (2 atoms): 12 s on 8 vCPUs (AMD EPYC).", "RPBE single point of a molecule in our DFT code, with a search for lower electronic states (2 atoms): 7 s on 8 vCPUs (AMD EPYC).", "HSE06-D3(BJ) single point of a molecule in our DFT code, with a search for lower electronic states (2 atoms): 13 s on 8 vCPUs (AMD EPYC 9755).", "ωB97M-V single point of a molecule in our DFT code, with a search for lower electronic states (2 atoms): 34 s on 8 vCPUs (AMD EPYC).", "rev-vdW-DF2 single point in our DFT code, with a search for lower electronic states (74 atoms): 75 s on 16 vCPUs (AMD EPYC).", "RPBE single point in our DFT code, with a search for lower electronic states (74 atoms): 63 s on 16 vCPUs (AMD EPYC).", "HSE06-D3(BJ) single point in our DFT code, with a search for lower electronic states (74 atoms): 782 s on 16 vCPUs (AMD EPYC).", "ωB97M-V single point in our DFT code, with a search for lower electronic states (74 atoms): 3,005 s on 16 vCPUs (Intel Xeon).", "rev-vdW-DF2 single points on 3 structures in our DFT code, with a search for lower electronic states (74 atoms): 202 s on 16 vCPUs (AMD EPYC).", "RPBE single points on 3 structures in our DFT code, with a search for lower electronic states (74 atoms): 236 s on 16 vCPUs (AMD EPYC).", "HSE06-D3(BJ) single points on 3 structures in our DFT code, with a search for lower electronic states (74 atoms): 1,747 s on 16 vCPUs (AMD EPYC).", "ωB97M-V single points on 3 structures in our DFT code, with a search for lower electronic states (74 atoms): 12,269 s on 16 vCPUs (Intel Xeon).", "r²SCAN+rVV10 force constants by finite differences in our DFT code, 4 runs (72 to 74 atoms): 500 to 1,367 s each on 16 vCPUs (AMD EPYC, AMD EPYC 9755).", "r²SCAN+rVV10 force constants by finite differences in our DFT code (2 atoms): 30 s on 8 vCPUs (AMD EPYC)."]}